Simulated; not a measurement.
{"fragment": "Ti(cyclo[CCHCHCHCHCH])(C6H6)", "formula": "TiC12H11", "abbreviations": {"C6H6": "benzene, C6H6"}, "face": "C54-TiSi₂(111)", "about": "Part of a network of reactions for the thermal atomic layer deposition of TiSi2 on itself. The slab was cut from the crystal at rev-vdW-DF2's lattice (a = 4.805, b = 8.267, c = 8.541 Å), and is 6.9 Å thick, with its lowest 42% of atoms held and Si outermost. In rev-vdW-DF2 it had the lowest surface energy of 26 endings of 9 low-index faces that aren't polar, each in its smallest cell, at chemical potentials midway between those of the film's equilibria with its two neighbouring solids. In rev-vdW-DF2's tests of this slab with Cl, CO and an adatom, a finer k-mesh than the energies' moved an energy of adsorption by up to 0.01 eV (1.1%), a wider cell (where the site was the same) by 0.006 eV (0.5%), and more held layers by 0.04 eV (3.5%), where the percentages are of those energies' mean size. The film is taken to be this form of the crystal, though it may grow in another, or be amorphous.", "method": "Plane-wave PAW DFT. rev-vdW-DF2 made the structures and vibrations, from starts that learned potentials proposed, and r²SCAN+rVV10, optB88-vdW and RPBE are single points on those structures. optB88-vdW is close kin to rev-vdW-DF2, so their agreement shows little, and RPBE has no dispersion, so it binds large fragments too weakly. A star marks what is adsorbed. Each fragment is alone in its cell on a clean face, where a film that grows is crowded and rough. Energies are electronic, with no zero-point energy unless they say so. The slab is Ti32Si64, with its lowest 40 atoms held, in a cell of 1.82 nm² by 25 Å, with a dipole correction. Its k-mesh is 2×2 shifted for structures and 2×2 shifted for energies, which are extrapolated from a Gaussian smearing of 0.2 eV. Each energy had a search for lower electronic states. rev-vdW-DF2's also tested for a magnet, and the other methods have spin only where it found one. Free molecules and solids were relaxed in rev-vdW-DF2 too, in cells and meshes of their own, and each method has one cutoff for them and the slab. Atoms count as bonded within 1.22 times the sum of their covalent radii plus 0.1 Å, and hollows of different stacking aren't told apart. Wavenumbers are with the slab held still, so by the reduced mass the stretch of a bond to one of its atoms is too low, by up to about half where that atom is much the lighter.", "search": "The learned potential PET-MAD relaxed 112 starts, which were made by docking it at random sites. It then tried 96 changes to the lowest. Another learned potential relaxed 144 more starts. DFT relaxed 4 of the proposed structures.", "known_errors": ["Against 9 binding energies of H, O and small molecules on Ru, Rh and Ir, derived from measurements, the mean absolute error was 0.33 eV (29% of the mean size) in rev-vdW-DF2, 0.49 (43%) in r²SCAN+rVV10, 0.33 (29%) in optB88-vdW and 0.29 (25%) in RPBE. In rev-vdW-DF2, all of them were too strong. RPBE's error is mostly that of NH₃ and two alkanes, which it binds too weakly or not at all. In rev-vdW-DF2, 7 differences between them of over 0.2 eV (0.61 on average) were 25% off, and 100% had the right sign. So rev-vdW-DF2 missed our pass mark (0.2 eV and 25%, with differences under 50% off and 85% right in sign). Trends between faces are barely tested. No measured case had a halogen, a precursor or a large ligand, or was on Mo or a compound.", "In all 26 whole reactions that were checked against tabulated enthalpies (of metal halides, carbonyls and RuO₄), all four methods put the way from the gaseous precursor to the film too far uphill, by a mean 1.6 to 1.9 eV a molecule (47% to 57% of the mean size). Their spread doesn't show this error, and how it's shared among the steps is unknown.", "A random 75 early fragments were searched again, about three times as hard and from another seed. In rev-vdW-DF2 that found a state over 0.1 eV lower (3% of a mean formation energy) in 6 of them, by at most 0.8 eV. The larger ones among them had had about 50 to 65 starts on PET-MAD, where later ones have 112."], "first_starts_that_became_something_else_on_PET-MAD": {"Ti(cyclo[CCHCHCHCHCH])2* + H*": 2, "Ti([CH]1[CH]2[CH]1[CH]1[CH][CH]21)(cyclo[CCHCHCHCHCH])*": 1, "Ti(cyclo[CCCHCHCHCH])(C6H6)* + H*": 1}, "formation_energy_eV": {"reaction": "Ti(solid) + 12 CH4(g) → Ti(cyclo[CCHCHCHCHCH])(C6H6)* + 18.5 H2(g)", "rev-vdW-DF2": 11.29, "r²SCAN+rVV10": 12.97, "optB88-vdW": 11.07, "RPBE": 14.62, "range": "3.55 eV, 28% of their mean size (1.90 eV without RPBE)", "signs": "agree"}, "in_rev-vdW-DF2": {"bonded": "Ti to 3 Si and 1 Ti; C to 1 Si", "bonds_to_the_slab_Å": {"Ti1–Si(s)": [2.69, 2.76, 2.77], "Ti1–Ti(s)": [2.7], "C14–Si(s)": [1.96]}, "own_bonds_Å": {"Ti1–C2": 2.37, "Ti1–C4": 2.36, "C2–C4": 1.42, "Ti1–C6": 2.39, "C4–C6": 1.41, "Ti1–C8": 2.39, "C6–C8": 1.41, "Ti1–C10": 2.45, "C8–C10": 1.43, "Ti1–C12": 2.44, "C2–C12": 1.42, "C10–C12": 1.4, "Ti1–C14": 2.35, "C14–C15": 1.42, "C15–C17": 1.39, "C17–C19": 1.41, "C19–C21": 1.39, "Ti1–C23": 2.54, "C14–C23": 1.42, "C21–C23": 1.41}, "bader_charge_e": 0.08, "bader_charges_e": {"Ti1": 1.24, "C2": -0.14, "C4": -0.11, "C6": -0.1, "C8": -0.14, "C10": -0.11, "C12": -0.1, "C14": -0.75, "C15": -0.03, "C17": -0.02, "C19": -0.02, "C21": -0.01, "C23": -0.15}, "work_function_eV": {"clean": 4.68, "with_it": 3.79}, "d_band_centre_of_the_bonded_atoms_when_clean_eV": 1.13, "largest_move_of_a_slab_atom_Å": 0.28, "poses_and_their_eV_above_it_on_the_structures_mesh": [["Ti to 3 Si and 1 Ti; C to 1 Si", 0.0], ["Ti to 3 Si and 1 Ti; C to 1 Si and 1 Ti", 0.26], ["Ti to 3 Si and 1 Ti; C to 1 Si", 0.28]], "structure_Å": "Ti1 0.00 0.00 1.52; C2 1.66 -0.49 3.14; H3 2.65 -0.04 3.21; C4 0.55 0.10 3.81; H5 0.68 1.04 4.35; C6 -0.73 -0.49 3.74; H7 -1.57 -0.01 4.25; C8 -0.93 -1.65 2.98; H9 -1.92 -2.12 2.92; C10 0.19 -2.29 2.38; H11 0.05 -3.23 1.84; C12 1.47 -1.71 2.46; H13 2.31 -2.20 1.96; C14 0.06 2.34 1.50; C15 1.05 3.04 2.25; H16 2.05 3.15 1.83; C17 0.75 3.60 3.48; H18 1.52 4.15 4.02; C19 -0.53 3.45 4.05; H20 -0.76 3.91 5.01; C21 -1.50 2.72 3.37; H22 -2.50 2.60 3.79; C23 -1.21 2.16 2.11; H24 -2.02 1.67 1.55; Ti(s) 0.15 -0.68 -1.09; Si(s) 0.34 1.87 -0.38; Si(s) 2.30 0.40 0.06; Si(s) -2.09 -1.11 0.08"}, "run_times": ["a search for a fragment's poses with the learned potential PET-MAD (120 atoms): 1,066 s on 16 vCPUs (Intel Xeon).", "relaxations with a learned potential, and not DFT (120 atoms): 34 s on one shared H100.", "rev-vdW-DF2 relaxation of a slab, 5 runs (96 to 120 atoms): 48 to 584 s each on 16 vCPUs (AMD EPYC).", "rev-vdW-DF2 single point on a slab, with a search for lower electronic states, 3 runs (96 to 120 atoms): 31 to 268 s each on 16 vCPUs (AMD EPYC).", "r²SCAN+rVV10 single point on a slab, with a search for lower electronic states, 2 runs (96 to 120 atoms): 117 to 122 s each on 16 vCPUs (AMD EPYC).", "optB88-vdW single point on a slab, with a search for lower electronic states, 2 runs (96 to 120 atoms): 30 to 41 s each on 16 vCPUs (AMD EPYC).", "RPBE single point on a slab, with a search for lower electronic states, 2 runs (96 to 120 atoms): 22 to 44 s each on 16 vCPUs (AMD EPYC).", "rev-vdW-DF2 force constants of an adsorbate by finite differences in the DFT code, 4 runs (120 atoms): 549 to 1,402 s each on 16 vCPUs (AMD EPYC)."]}